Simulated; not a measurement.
{"formula": "Cu3PS4", "space_group": "Pmn2_1", "property": "relaxed structure and ground state", "method": {"name": "r²SCAN0", "program": "dft", "in_general": "The crystal is relaxed with density functional theory in a plane-wave PAW code, using r²SCAN0, a hybrid of r²SCAN with a quarter of exact exchange, with spin. DFT starts from a learned potential's guess (PET-MAD or PET-OMat) where that lies near the starting structure, and from the starting structure too where the guess goes far. A few collinear magnetic orders are tried wherever a moment survives, and the relaxation keeps the starting symmetry unless such an order lowers it. All this is at 0 K, for perfectly ordered crystals, without zero-point energy, spin–orbit coupling, a Hubbard U or long-range dispersion forces. Here r²SCAN relaxes each crystal first and searches its magnetic orders. r²SCAN0 then relaxes it again on a coarser k-mesh, and its energy is corrected to the usual mesh by the change that r²SCAN shows between the two. In HSE06, where we tested it, that leaves an error of about 2 meV per atom in an insulator, and up to 20 in a metal. Where both functionals give a crystal no moments and a gap of over 0.15 eV, and r²SCAN shows that the coarser mesh displaces its structure, that is corrected in the same way.", "caveats": ["Here k is in the reciprocal axes of the conventional cell. r²SCAN0 is meant for wide gaps. In our tests, those that it put under 5 eV were 0.8 eV too wide on average."]}, "values": {"volume_Å3_per_atom": 17.35, "density_g_per_cm3": 4.18, "formation_energy_eV_per_atom": -0.481, "band_gap_eV": 3.41, "least_direct_gap_eV": 3.54, "magnetic_order": "none"}, "structure": {"cell": {"a": 7.259, "b": 6.314, "c": 6.058}, "sites": [["Cu", "2a", 0, 0.148, 0], ["Cu", "4b", 0.2462, 0.3227, 0.491], ["P", "2a", 0, 0.8237, 0.5023], ["S", "2a", 0, 0.1284, 0.62], ["S", "2a", 0, 0.8184, 0.1632], ["S", "4b", 0.2327, 0.6696, 0.6146]], "relaxed_in": "r²SCAN0", "starting_structure": "a measured one from the Crystallography Open Database", "before_relaxation": {"space_group": "Pmn2_1", "cell": {"a": 7.282, "b": 6.339, "c": 6.075}, "sites": [["Cu", "2a", 0, 0.1475, 0], ["Cu", "4b", 0.2456, 0.3216, 0.489], ["P", "2a", 0, 0.8234, 0.5016], ["S", "2a", 0, 0.1281, 0.6193], ["S", "2a", 0, 0.8175, 0.1601], ["S", "4b", 0.233, 0.668, 0.6119]]}}, "measured": ["Measured at an unlisted temperature: a = 7.282 Å, b = 6.339 Å and c = 6.075 Å (Zeitschrift für Kristallographie 217, 51, 2002; COD 8104123). The relaxed volume is 1.0% smaller. In the measured cell, the relaxed fractional coordinates put every atom within 0.02 Å of its measured place."], "notes_on_the_results": {"notes": ["Relaxed Cu₃PS₄: space group Pmn2_1, 16 atoms in the primitive cell, 17.35 Å³ per atom, 4.18 g/cm³", "Neighbours: Cu1 has 4 S (1 at 2.30, 1 at 2.31 and 2 at 2.36 Å) [CuS₄ tetrahedron]. Cu2 has 4 S (1 at 2.29, 2 at 2.30 and 1 at 2.32 Å) [CuS₄ tetrahedron, angles 105 to 114°]. P has 4 S (2 at 2.05 and 2 at 2.06 Å). S1 has 1 P at 2.05 Å and 3 Cu (2 at 2.30 and 1 at 2.31 Å). S2 has 1 P at 2.05 Å and 3 Cu at 2.30 Å. S3 has 1 P at 2.06 Å and 3 Cu (1 at 2.29, 1 at 2.32 and 1 at 2.36 Å). The shortest Cu–Cu distance is 3.50 Å.", "Formation energy: −0.481 eV per atom, from fcc Cu (space group Fm-3m), black P (space group Cmce; measured enthalpies usually start from red P or else from white P, which lies higher) and orthorhombic S₈ (space group Fddd).", "Magnetism: no moments.", "r²SCAN had relaxed the crystal to 17.14 Å³ per atom.", "Band gap (r²SCAN0): 3.41 eV, indirect, from the zone-boundary point k = (0, 0.5, 0) to a point near k = (0, 0, 0.4). The least direct gap is 3.54 eV, at Γ. On this structure r²SCAN's gap is 1.61 eV, and its least direct gap is 1.67 eV. Here k is in the reciprocal axes of the conventional cell. r²SCAN0 is meant for wide gaps. In our tests, those that it put under 5 eV were 0.8 eV too wide on average."]}, "run_times": {"this_calculation": ["r²SCAN single point, 4 runs (16 atoms): from 14 s (3×3×3 k-mesh) to 46 s (192 k-points) on 4 vCPUs, summing to 92 s.", "r²SCAN relaxation (16 atoms, 36 k-points, 5 steps): 13 s on 4 vCPUs (AMD EPYC).", "r²SCAN0 relaxation (16 atoms, 3×3×3 k-mesh, 5 steps): 42 s on 16 vCPUs (AMD EPYC).", "r²SCAN single point with band energies (16 atoms, 36 k-points, bands at 72 k-points): 10 s on 16 vCPUs (AMD EPYC).", "r²SCAN single point with band energies, 2 runs (16 atoms, 36 k-points): 20 s (bands at 10 k-points) and 33 s (bands at 36 k-points) on 4 vCPUs (Intel Xeon).", "r²SCAN0 single point with band energies (16 atoms, 36 k-points, bands at 4 k-points): 44 s on 16 vCPUs (Intel Xeon).", "Together these used 36 vCPU-minutes."]}}